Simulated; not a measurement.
{"formula": "Mn2RhAuN", "space_group": "P4/mmm", "property": "altermagnetism and spin splitting", "method": {"name": "r²SCAN", "program": "dft", "known_error": "Its classing of a given order agreed with a second analysis for all 137 antiferromagnets in our tests, so it is as sure as the calculated order and structure."}, "notes": ["In the calculated order, spins are opposed in all of the Mn–Mn pairs at 2.82 Å and in none at 3.99 Å. The real crystal's pattern can be another.", "The values leave out spin–orbit coupling.", "The remaining notes are on the crystal's structure and ground state.", "r²SCAN can give a metal moments that are too large, or that the real one lacks, and can choose the wrong order.", "r²SCAN's large moments on Mn made several metals' volumes over 5% too large in our tests."], "structure": {"cell": {"a": 3.987, "c": 4.107}, "sites": [["Mn", "2e", 0, 0.5, 0.5], ["Rh", "1a", 0, 0, 0], ["Au", "1c", 0.5, 0.5, 0], ["N", "1b", 0, 0, 0.5]], "relaxed_in": "r²SCAN", "starting_structure": "a calculated one from the Alexandria database"}, "values": {"is_altermagnet": false, "largest_spin_moment_within_a_sphere_μB": 3.34, "best_other_order_less_best_altermagnet_meV_per_magnetic_atom": -118}, "ground_state": {"method": "r²SCAN", "program": "dft", "energy_above_hull_meV_per_atom": 1, "magnetic_order": "antiferromagnetic"}, "notes_on_the_results": {"notes": ["It isn't an altermagnet, since a translation takes one spin's atoms to the other's, which makes the two spins' bands the same at every k-point. Of the orders that were searched, the best altermagnet lies 118 meV per Mn higher. That compares the best order of each sort on the structure and k-points of the search's rougher runs, and so leaves out what each gains by relaxing."]}}